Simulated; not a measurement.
{"formula": "K3AlAs2", "space_group": "P-1", "property": "point defect", "of": {"defect": "interstitial Al"}, "method": {"name": "HSE06 supercell at one k-point, with the atoms held where r²SCAN+rVV10 left them after a search in PBEsol, and corrected for its size", "program": "VASP 6.6.1, with our DFT code for the band gap and the permittivities, and pydefect 0.10.1 for the correction"}, "notes": ["Charges from +3 to −1 were calculated, in a supercell of 96 atoms whose images lie 12.6 Å apart. There, at one mean-value k-point, away from Γ, VASP relaxed twelve defect structures with PBEsol, and then, with r²SCAN+rVV10, the best at each charge that the defect held. A relaxation stops, often at its first step in the second functional, once it is predicted to gain under 4 meV more in the first or 8 meV in the second, and that gain is counted. One that runs out of steps may have up to 50 meV left. The size correction (after Kumagai and Oba) uses a static permittivity of 9.0 to 13.5 by axis.", "Only its likeliest places were calculated, so a lower one may have been missed. Only the nearest neighbours are listed, so longer bonds may be left out."], "caution": "Some of these results are doubtful; see the notes after them.", "structure": {"cell": {"a": 8.983, "b": 12.05, "c": 15.443, "alpha": 96.96, "beta": 106.77, "gamma": 108}, "sites": [["K", "2i", 0.0122, 0.2611, 0.317], ["K", "2i", 0.0182, 0.101, 0.6941], ["K", "2i", 0.0698, 0.3923, 0.5897], ["K", "2i", 0.1531, 0.5812, 0.9757], ["K", "2i", 0.1701, 0.0747, 0.1562], ["K", "2i", 0.2157, 0.5809, 0.257], ["K", "2i", 0.3061, 0.8743, 0.9796], ["K", "2i", 0.3323, 0.7443, 0.6179], ["K", "2i", 0.3847, 0.3994, 0.8519], ["K", "2i", 0.3994, 0.8793, 0.4155], ["K", "2i", 0.4198, 0.0698, 0.7543], ["K", "2i", 0.4643, 0.4178, 0.3086], ["Al", "2i", 0.0867, 0.2318, 0.9468], ["Al", "2i", 0.1683, 0.1109, 0.5098], ["Al", "2i", 0.4173, 0.3559, 0.5088], ["Al", "2i", 0.4287, 0.2815, 0.0771], ["As", "2i", 0.1337, 0.9061, 0.54], ["As", "2i", 0.172, 0.7942, 0.1586], ["As", "2i", 0.2269, 0.373, 0.0948], ["As", "2i", 0.2775, 0.1284, 0.9315], ["As", "2i", 0.2852, 0.5112, 0.4614], ["As", "2i", 0.3023, 0.6635, 0.8147], ["As", "2i", 0.3071, 0.1582, 0.3916], ["As", "2i", 0.3661, 0.2797, 0.646]], "relaxed_in": "r²SCAN+rVV10", "starting_structure": "a measured one from the Crystallography Open Database"}, "values": {"host_band_gap_eV": 1.16, "stable_charges": null, "transition_levels": [{"charges": "+1/-1", "above_valence_band_eV": null, "below_conduction_band_eV": null}]}, "ground_state": {"method": "r²SCAN+rVV10", "program": "our DFT code", "energy_above_hull_meV_per_atom": 0, "magnetic_order": "none"}, "notes_on_the_results": {"notes": ["VASP then ran HSE06 on three of the defect's structures and on the perfect cell, with the atoms held. Those are the states that were stable in r²SCAN or might become so, and the hybrid hasn't tested any other charge. The valence-band top is the perfect cell's highest level, moved by r²SCAN's step from its k-point to the true top, and the gap of 1.2 eV is HSE06's by our DFT code.", "As the Fermi level rises through the gap, the defect's charge seems to go from +1 to −1. (+1/−1) isn't settled: at a charge of 0, the search for a trapped electron found only one that has at most a quarter of its orbital on any one atom, and whose depth this method can't give. Such a carrier can still be a small polaron that one atom shares with its neighbours. By r²SCAN or r²SCAN+rVV10, with the self-interaction taken out, most that we examined had over two thirds of their orbital on seven atoms. Whatever that state's energy, the charges +1 and −1 cross 0.94 eV above the valence-band top and 0.21 eV below the conduction-band bottom, so the donor level is at least that deep. The charge of −1 may not be stable at all, since the state at a charge of 0 may lie lower.", "Counting from the valence-band top, the study from r²SCAN+rVV10's energies, in the same gap, has (+1/−1) unsettled at 0.93 eV. Not all of that study's levels are settled.", "At a charge of +1, it has 2 As at 2.43 to 2.58 Å, and one K atom has moved 1.7 Å away from it. At a charge of −1, it has 1 As at 2.48 Å and 1 Al at 2.50 Å.", "Another form of this crystal is 3 meV per atom lower, so this one may be unstable to a distortion that this supercell can't hold.", "The remaining notes are on the crystal's structure and ground state.", "At its size, the gap in r²SCAN+rVV10 is typically 20 to 40% too narrow, by our tests, and can be under half the real one."], "on_the_method": {"known_error": "This sort of defect wasn't checked systematically, but donors' levels deeper than 0.1 eV were 0.3 eV from measured ones on average, and anion vacancies' 0.5 eV."}}, "run_times": {"this_property": ["Our DFT code, r²SCAN single point, 2 runs (48 atoms): 19 s (8 k-points) and 29 s (30 k-points) on 16 vCPUs.", "Our DFT code, r²SCAN single point with band energies, 3 runs (48 atoms, 18 k-points): from 20 s (bands at 7 k-points) to 2.4 min (bands at 94 k-points) on 16 vCPUs, summing to 3.6 min.", "Our DFT code, HSE06 single point (48 atoms, 4 k-points): 14 min on 32 vCPUs (Intel Xeon).", "Our DFT code, r²SCAN DFPT Γ-point phonons, permittivity and Born charges with their ground state (48 atoms, 18 k-points, further k-points of its own for the field's response): 93 min on 16 vCPUs (Intel Xeon).", "pydefect, finite-size charge corrections, 23 runs: 2 to 6 s each on 4 vCPUs (AMD EPYC), summing to 65 s.", "Its runs, timed or not, include those on the perfect crystal, and the semilocal search for the defect's structures."]}}